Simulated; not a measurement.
{"formula": "C8H8Cu2Mo4N4O13", "space_group": "P-1", "property": "relaxed structure and formation energy", "method": {"name": "r²SCAN+rVV10", "program": "dft", "known_error": "On molecular and organic crystals with hydrogen in our tests, none with a Hubbard U, it put 14 formation energies 0.1 eV per atom below their measured enthalpies, and made volumes 5% too small, on average. Its competing phases and elements may have used any of our builds. Put on one zero, their energies agreed within 0.13 meV per atom in nine of ten, but about one magnetic run in fifty ended in another state."}, "notes": ["The hull is built from a list of measured and predicted phases of these elements, in the same method. Most of those were relaxed by a learned potential and then loosely by DFT, which in a few left the potential's cell as it was.", "In our tests the cohesive energies of 22 transition metals missed by 0.4 eV per atom on average, and a compound carries its elements' errors in proportion.", "The formation energy leaves out zero-point energy, which matters with so much hydrogen.", "An organic compound can lie far above the hull and still keep, since its bonds change only over high barriers.", "The groups are judged by their atoms' distances, and leave out bonds to metals.", "A label such as Cu1 counts that element's sites, in the structure's order.", "Our list of phases has no other structure of this formula, so none was compared.", "r²SCAN binds monovalent Cu in oxides too weakly against divalent Cu and the metal, by about 0.1 eV for each Cu atom in our test against measurement. So it makes Cu₂O unstable against CuO and Cu, though the real one is stable.", "r²SCAN+rVV10 puts Cu's and Ag's filled d levels too high, so such a compound's gap is typically 0.8 to 1.5 eV too narrow, and can close."], "values": {"formation_energy_eV_per_atom": -0.861, "energy_above_hull_meV_per_atom": 213, "cohesive_energy_eV_per_atom": 5.19, "band_gap_eV": 0.92, "gap_is_direct": true, "least_direct_gap_eV": 0.92, "density_g_per_cm3": 3.23, "volume_Å3_per_atom": 11.58, "magnetic_order": "none", "covalent_groups_of_non_metals_per_formula_unit": {"C4H4N2": 2}, "dimensions_of_bonding": 2, "is_polar": false, "nearest_neighbours_Å": {"C–H": 1.08, "C–N": 1.33, "Mo–O": 1.69, "Cu–N": 1.95}, "neighbours": {"Cu1 and Cu2": "2 N at 1.95 to 1.97 Å and 2 O at 2.00 to 2.04 Å [CuN₂O₂, with angles of 94 to 126°]", "Mo1": "6 O at 1.70 to 2.48 Å [MoO₆ octahedron, uneven bonds, angles 69 to 106°]", "Mo2": "6 O (4 at 1.70 to 1.97 and 2 at 2.32 to 2.38 Å) [MoO₆ octahedron, uneven bonds, angles 72 to 106°]", "Mo3": "6 O (5 at 1.69 to 2.08 and 1 at 2.46 Å) [MoO₆ octahedron, uneven bonds, angles 75 to 104°]", "Mo4": "6 O (4 at 1.69 to 1.91, 1 at 2.14 and 1 at 2.59 Å) [MoO₆ octahedron, uneven bonds, angles 70 to 108°]", "C1, C2, C3 and C6": "1 H at 1.08 Å, 1 N at 1.33 Å and 1 C at 1.39 Å (N–C–C 123°)", "C4, C5, C7 and C8": "1 H at 1.08 Å and 2 C at 1.38 to 1.39 Å (C–C–C 118°)", "O1": "5 Mo at 2.08 to 2.59 Å", "O2 and O6": "1 Mo at 1.73 to 1.74 Å and 1 Cu at 2.00 Å (Mo–O–Cu 132 to 152°)", "O3": "3 Mo (1 at 1.92, 1 at 1.97 and 1 at 2.48 Å, the nearest two 111° apart)", "O4": "1 Mo at 1.79 Å and 2 Cu at 2.01 and 2.04 Å", "O5 and O10": "2 Mo at 1.89 to 1.91 Å (121° apart)", "O7, O8, O12 and O13": "1 Mo at 1.69 to 1.70 Å", "O9": "3 Mo (1 at 1.95, 1 at 2.00 and 1 at 2.32 Å, the nearest two 106° apart)", "O11": "2 Mo at 1.77 and 2.14 Å (125° apart)", "N1, N2, N3 and N4": "1 C at 1.33 Å, 1 N at 1.34 to 1.35 Å (C–N–N 119 to 120°) and 1 Cu at 1.95 to 1.97 Å", "H1, H2, H3, H4, H5, H6, H7 and H8": "1 C at 1.08 Å"}, "shortest_distances_of_other_pairs_Å": {"Cu–Cu": 2.99, "Mo–Mo": 3.16, "Cu–Mo": 3.42}, "lowest_mixture_of_other_formulas": [{"formula": "NH4HCO3", "space_group": "Pccn", "share_of_atoms": 0.385, "formation_energy_eV_per_atom": -0.965, "structure_is_from": "the Materials Project"}, {"formula": "MoO2", "space_group": "P2_1/c", "share_of_atoms": 0.308, "formation_energy_eV_per_atom": -2.156, "structure_is_from": "the Materials Project"}, {"formula": "C", "share_of_atoms": 0.154}, {"formula": "N2", "space_group": "P4_2/mnm", "share_of_atoms": 0.051, "formation_energy_eV_per_atom": -0.047, "structure_is_from": "the Materials Project"}, {"formula": "C3H3O3N3", "space_group": "C2/c", "share_of_atoms": 0.051, "formation_energy_eV_per_atom": -0.711, "structure_is_from": "the Materials Project"}, {"formula": "Cu", "share_of_atoms": 0.051}], "energy_above_that_mixture_meV_per_atom": 213}, "structure": {"cell": {"a": 9.705, "b": 9.683, "c": 10.557, "alpha": 89.72, "beta": 73.56, "gamma": 72.4}, "sites": [["Cu", "2i", 0.0114, 0.2259, 0.422], ["Cu", "2i", 0.0776, 0.029, 0.6434], ["Mo", "2i", 0.096, 0.1925, 0.9433], ["Mo", "2i", 0.0968, 0.4542, 0.7159], ["Mo", "2i", 0.1865, 0.4608, 0.0199], ["Mo", "2i", 0.2085, 0.7232, 0.7965], ["C", "2i", 0.2332, 0.8149, 0.2035], ["C", "2i", 0.2594, 0.6056, 0.3685], ["C", "2i", 0.3314, 0.0996, 0.2823], ["C", "2i", 0.362, 0.6936, 0.1653], ["C", "2i", 0.3742, 0.5843, 0.2496], ["C", "2i", 0.3826, 0.908, 0.4591], ["C", "2i", 0.4772, 0.0032, 0.2574], ["C", "2i", 0.4965, 0.0962, 0.6515], ["O", "2i", 0.0018, 0.6103, 0.9161], ["O", "2i", 0.021, 0.4175, 0.3544], ["O", "2i", 0.058, 0.6119, 0.1578], ["O", "2i", 0.0928, 0.8248, 0.7017], ["O", "2i", 0.0923, 0.8301, 0.9638], ["O", "2i", 0.1367, 0.0919, 0.7945], ["O", "2i", 0.1863, 0.3097, 0.6004], ["O", "2i", 0.2157, 0.0914, 0.0233], ["O", "2i", 0.2086, 0.3314, 0.8692], ["O", "2i", 0.2485, 0.5443, 0.6969], ["O", "2i", 0.289, 0.5693, 0.926], ["O", "2i", 0.308, 0.3529, 0.0939], ["O", "2i", 0.3713, 0.7656, 0.7453], ["N", "2i", 0.1258, 0.8302, 0.3186], ["N", "2i", 0.1407, 0.7259, 0.4031], ["N", "2i", 0.2191, 0.0979, 0.3888], ["N", "2i", 0.2446, 0.0022, 0.4788], ["H", "2i", 0.2128, 0.9036, 0.1411], ["H", "2i", 0.261, 0.5251, 0.4401], ["H", "2i", 0.3013, 0.1811, 0.2159], ["H", "2i", 0.3948, 0.8358, 0.5369], ["H", "2i", 0.3863, 0.1741, 0.6622], ["H", "2i", 0.4468, 0.6862, 0.0711], ["H", "2i", 0.4351, 0.9916, 0.8308], ["H", "2i", 0.4682, 0.4847, 0.2256]], "relaxed_in": "r²SCAN+rVV10", "before_relaxation": {"source": "a measured one from the Crystallography Open Database", "space_group": "P-1", "cell": {"a": 9.769, "b": 9.815, "c": 10.598, "alpha": 89.26, "beta": 73.1, "gamma": 73.04}, "sites": [["Cu", "2i", 0.0237, 0.235, 0.4311], ["Cu", "2i", 0.0743, 0.0302, 0.6374], ["Mo", "2i", 0.0923, 0.1984, 0.9428], ["Mo", "2i", 0.0995, 0.4538, 0.7188], ["Mo", "2i", 0.1826, 0.4663, 0.0186], ["Mo", "2i", 0.2014, 0.7236, 0.795], ["C", "2i", 0.2355, 0.8139, 0.2002], ["C", "2i", 0.2605, 0.6118, 0.3668], ["C", "2i", 0.3384, 0.0995, 0.2795], ["C", "2i", 0.3626, 0.6994, 0.1643], ["C", "2i", 0.3765, 0.5928, 0.2488], ["C", "2i", 0.3821, 0.9096, 0.4556], ["C", "2i", 0.4802, 0.0014, 0.2539], ["C", "2i", 0.4965, 0.0965, 0.6566], ["O", "2i", 0.0094, 0.6054, 0.9134], ["O", "2i", 0.0172, 0.4279, 0.3539], ["O", "2i", 0.0538, 0.6168, 0.155], ["O", "2i", 0.0886, 0.8245, 0.7041], ["O", "2i", 0.0953, 0.8255, 0.9646], ["O", "2i", 0.1388, 0.0938, 0.7988], ["O", "2i", 0.1894, 0.3118, 0.6064], ["O", "2i", 0.2075, 0.1042, 0.0277], ["O", "2i", 0.2082, 0.335, 0.8709], ["O", "2i", 0.2503, 0.5456, 0.6964], ["O", "2i", 0.2903, 0.5705, 0.9275], ["O", "2i", 0.296, 0.3605, 0.0978], ["O", "2i", 0.3636, 0.7669, 0.7457], ["N", "2i", 0.1271, 0.8291, 0.3148], ["N", "2i", 0.1421, 0.7245, 0.4008], ["N", "2i", 0.2267, 0.0996, 0.386], ["N", "2i", 0.2494, 0.0027, 0.4776], ["H", "2i", 0.224, 0.8849, 0.1417], ["H", "2i", 0.2677, 0.54, 0.4249], ["H", "2i", 0.3214, 0.1676, 0.2195], ["H", "2i", 0.3967, 0.8436, 0.5178], ["H", "2i", 0.4038, 0.1647, 0.6693], ["H", "2i", 0.4373, 0.6941, 0.0849], ["H", "2i", 0.4431, 0.9973, 0.8221], ["H", "2i", 0.4595, 0.5116, 0.2283]]}}, "measured": ["Measured at an unlisted temperature: a = 9.769 Å, b = 9.815 Å, c = 10.598 Å, α = 89.26°, β = 73.10° and γ = 73.04° (Luo et al., Inorganic chemistry, 2014; COD 4337999). The relaxed volume is 2.5% smaller. In the measured cell, the relaxed fractional coordinates put every atom within 0.26 Å of its measured place. One Cu atom's 2 nearest O in the measured crystal lie at a mean of 2.13 Å, and in the relaxed one the same atoms lie at a mean of 2.00 Å. Either the calculation or the measurement may be at fault, since published coordinates are often much less sure than the cell."], "notes_on_the_results": {"notes": ["DFT reaches this structure both by itself and after a learned potential has taken the relaxation's first steps. No distortion of lower symmetry was looked for, except any that an order of spins or orbitals brings, so the crystal may be unstable against one.", "Through its 2 O and 2 N, each Cu shares corners with 1 Cu (Cu–O–Cu 95°) and 2 Mo. Through their 6 O, Mo1 and Mo2 each share edges with 4 Mo, and corners with 1 Cu and 1 Mo (Mo–O–Mo 162°). Through its 6 O, Mo3 shares edges with 6 Mo, and a corner with 1 Mo (Mo–O–Mo 167°). Through its 6 O, Mo4 shares edges with 3 Mo, and corners with 2 Cu and 1 Mo (Mo–O–Mo 167°). That count leaves out C.", "The strongest bonds, judged by their lengths, form layers, and the shortest contact between those is O–H at 2.25 Å. Between atoms other than H it is C–O at 3.02 Å.", "The formation energy is relative to fcc Cu, bcc Mo, graphite, O₂ molecules, N₂ molecules and H₂ molecules.", "No lower state came from starting with parallel or opposed spins.", "The band gap is direct, at the zone-boundary point k = (0.5, 0.5, 0). Here k is in the reciprocal axes of the conventional cell."]}, "run_times": {"relaxation_and_ground_state": ["The learned potential PET-MAD, first guess at the structure, which DFT may not use (78 atoms): 64 s on 4 vCPUs (AMD EPYC).", "r²SCAN+rVV10 single point, 7 runs (78 atoms): from 29 s (3×3×3 k-mesh, light settings) to 1.9 min (3×3×3 k-mesh, spin-polarised, light settings) on 16 vCPUs (Intel Xeon), summing to 6.3 min.", "r²SCAN+rVV10 relaxation, 4 runs (78 atoms): from 31 s (12 k-points, 2 steps) to 3.5 min (3×3×3 k-mesh, 14 steps) on 16 vCPUs (Intel Xeon), summing to 6.0 min.", "r²SCAN+rVV10 single point with band energies, 2 runs (78 atoms, 36 k-points): 52 s (bands at 23 k-points) and 1.8 min (bands at 125 k-points) on 16 vCPUs (Intel Xeon).", "Together these used 4.1 vCPU-hours."]}}